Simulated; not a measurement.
{"material": "amorphous InGaZnO₄", "defect": "interstitial Cu", "method": "These results are calculated by density functional theory, in the hybrid HSE06 unless a key names another functional. The film is modelled by 6 periodic cells, with no surface, which were chosen from 8 for a low energy and a wide gap. First the learned potential PET-MAD-S 1.6 quenched them from the melt at about 60 K/ps, with springs to keep hot anions from pairing. r²SCAN then aged each by keeping whichever of over 100 local disturbances lowered it, and r²SCAN+rVV10 relaxed it to zero stress. Plain r²SCAN then relaxed its atoms once more. Each site is a random hollow of a cell. The film only relaxes about the defect, and isn't melted or annealed with it, so an impurity that was there during growth may be bonded otherwise. The search can move the defect by a bond or more, and to another place at each charge. Our plane-wave PAW DFT code relaxed each charge at fixed volume and spin, first in r²SCAN (500 eV) from distorted starts and from the neighbouring charges' structures, and then in HSE06 (450 eV) from the best of those, at the k-point (¼, ¼, ¼), with Γ too for the band edges. Spin–orbit coupling and zero-point motion are left out. Charged cells have Kumagai and Oba's correction, and vertical levels that of Gake et al., both in our own code, with the film's dielectric constants from perturbation theory in r²SCAN, at Γ in one to three of its cells.", "known_error": "In our tests, mostly on vacancies, H and main-group guests in oxides and nitrides, a site's thermodynamic level in HSE06 moved by 0.05 eV in VASP at the same structures (root mean square), by 0.2 in a cell four times as large, and by 0.2 with 60% more starts, which moved a mean of six sites by 0.1. Most hardly moved, and a few by 1 eV or more. Those starts moved HSE06's vertical levels by 0.4 eV, and formation energies in both HSE06 and r²SCAN by 0.2, apart from two sites in Si₃N₄. Where we compared them, HSE06's gaps of such cells lay from about 1.5 eV under measured ones (SiO₂ and AlN) to about 1 over (Nb₂O₅), so whether a level near an edge is in a real film's gap isn't settled.", "check_against_measurements": "In HSE06, eleven vertical levels in amorphous oxides were 0.9 eV from measured absorption, photoemission and detrapping energies (root mean square), which misses our bar of 0.6, though an absorption also has the attraction that these leave out. The error in a change was 1.2 eV, against 2.1 for predicting none. HSE06's thermodynamic levels in two silicate glasses failed against redox potentials in melts: under 80% of pairs were in order, and changes were worse than predicting none. A melt compensates each charge and these cells don't, and the errors follow the defect's charge, by about 1 eV for each unit.", "definitions": "A level is the Fermi level at which two relaxed charges are equal in energy, whatever barrier lies between them. A vertical level keeps the atoms of its first charge, and has no attraction between electron and hole. Each method's edges are its own highest filled and lowest empty levels of the same cell with nothing added. They can be tail states, and they and the film's own traps can lie on the miscoordinated atoms that a fast quench leaves. U is the level at which a charge gains an electron less that at which it loses one. It is given only at sites where every carrier is on or beside the defect, and the spin on the Cu changes in both steps with no bond between anions made or broken, so its mean needn't be the difference of the mean levels. A carrier counts as spread if under about half of it lies in a sphere of 15 atoms' volume. So small a cell can't hold a shallow, hydrogen-like state. A state with no unpaired electron is spin-restricted. Each method has its own state of each charge, which is the lowest that it found, except that one with a spread carrier has to be 0.7 eV lower to count, and one with a carrier trapped elsewhere 0.5 eV. Charges that weren't tried can be lower, as the film itself can trap further carriers. A bond is any contact within 0.45 Å of the covalent radii's sum that no third atom bridges at over 80°. Formation energies have the Fermi level at the method's own valence edge, and exchange atoms with fcc Cu. They leave out what the glass itself gained, where undoing the defect shows a gain. If the Cu held all the change, its formal valence would be the charge. An atom's spin or share is that in its Voronoi cell.", "charges_tried": ["+3", "+2", "+1", "0", "−1"], "site": "4 of 6", "place_angstrom": [5.0, 1.17, 3.73], "the_host_cells_atoms_by_number_of_bonds_in_r2scan": {"Ga": {"4": 9, "5": 5, "6": 1}, "In": {"5": 5, "6": 10}, "O": {"3": 24, "4": 36}, "Zn": {"4": 11, "5": 4}}, "structure_before_relaxing_made_from_the_r2scan_host": {"lattice_angstrom": [[10.903, -0.011, -0.027], [-0.012, 10.698, -0.102], [-0.027, -0.1, 10.955]], "positions_angstrom": {"Ga1": [5.69, 5.49, 4.15], "Ga2": [9.83, 1.01, 4.79], "Ga3": [9.52, 4.23, 11.1], "Ga4": [4.11, -0.54, 3.29], "Ga5": [3.78, 9.61, 0.17], "Ga6": [2.34, 6.7, 9.95], "Ga7": [9.78, 8.36, 5.24], "Ga8": [8.16, 7.44, -0.08], "Ga9": [10.02, 4.22, 5.88], "Ga10": [1.46, 1.82, 6.13], "Ga11": [1.55, 4.39, 7.52], "Ga12": [-0.01, 6.71, 0.47], "Ga13": [7.14, 2.9, 5.71], "Ga14": [5.01, 8.21, 5.47], "Ga15": [5.27, 1.11, 8.09], "In16": [8.59, 1.51, 8.51], "In17": [2.72, 9.09, 8.07], "In18": [6.26, 4.55, 12.26], "In19": [7.21, 10.22, 10.59], "In20": [3.75, 6.66, 1.92], "In21": [1.58, 0.93, 1.96], "In22": [7.14, 10.53, 5.3], "In23": [9.68, 1.56, 0.81], "In24": [7.26, 4.57, 8.95], "In25": [11.16, 9.44, 10.3], "In26": [0.88, 8.36, 2.6], "In27": [9.12, 5.59, 3.28], "In28": [4.13, 5.8, 7.1], "In29": [4.2, 4.17, -1.23], "In30": [3.87, 2.98, 3.33], "O31": [9.85, 7.59, 10.16], "O32": [3.21, 2.49, 10.66], "O33": [10.76, 5.06, 7.33], "O34": [8.02, 0.63, 1.49], "O35": [9.54, 3.87, 1.92], "O36": [7.96, 1.67, 4.49], "O37": [6.08, 3.6, 10.45], "O38": [9.01, 0.54, 6.68], "O39": [3.69, 0.23, 8.37], "O40": [5.23, 7.38, 3.78], "O41": [9.3, 10.7, 9.89], "O42": [10.69, 9.85, 1.39], "O43": [1.63, 2.57, 7.81], "O44": [3.7, 7.79, 6.78], "O45": [4.45, 4.93, 2.85], "O46": [3.91, 9.66, 4.97], "O47": [2.21, 10.51, 0.02], "O48": [7.72, 8.63, 1.25], "O49": [5.56, 3.63, 4.93], "O50": [2.52, 4.99, 6.0], "O51": [9.61, 8.48, 7.1], "O52": [2.04, 9.99, 3.12], "O53": [8.32, 4.37, 5.25], "O54": [5.74, 2.71, 2.07], "O55": [2.07, 6.73, 3.03], "O56": [0.3, 5.04, -0.19], "O57": [-0.04, 4.95, 4.36], "O58": [3.71, 8.11, 9.82], "O59": [3.05, 5.4, 11.16], "O60": [10.59, 1.43, 3.07], "O61": [8.25, 6.23, 7.98], "O62": [0.65, 8.06, 4.85], "O63": [8.11, 5.48, 10.88], "O64": [6.79, 0.59, 8.94], "O65": [1.24, 7.59, 8.7], "O66": [5.65, 6.68, 0.85], "O67": [0.68, 2.01, 0.3], "O68": [3.73, 1.06, 2.41], "O69": [1.96, 3.17, 2.44], "O70": [5.79, 6.15, 5.9], "O71": [6.55, 8.85, 6.33], "O72": [7.79, 3.18, 7.49], "O73": [5.41, 5.67, 8.77], "O74": [10.7, 2.55, 5.58], "O75": [2.7, 5.26, 8.66], "O76": [1.02, 10.36, 8.58], "O77": [4.71, 2.93, 8.02], "O78": [8.9, 2.84, 10.13], "O79": [7.13, 5.43, 2.98], "O80": [0.73, 0.15, 5.84], "O81": [7.06, 8.27, 9.62], "O82": [9.15, 9.87, 4.26], "O83": [2.93, 2.13, 5.09], "O84": [6.08, 10.27, 3.39], "O85": [8.66, 7.05, 4.75], "O86": [10.09, 7.01, 2.05], "O87": [5.94, 1.32, 6.31], "O88": [4.17, 8.82, 1.79], "O89": [1.47, 7.77, 0.44], "O90": [5.23, 10.69, 0.02], "Zn91": [7.69, 8.19, 7.76], "Zn92": [10.29, 6.86, 8.16], "Zn93": [1.55, 6.1, 4.72], "Zn94": [0.2, 3.35, 3.21], "Zn95": [1.78, 3.77, 0.58], "Zn96": [10.51, 10.23, 7.29], "Zn97": [5.43, 7.18, 9.97], "Zn98": [4.33, 2.7, 6.2], "Zn99": [8.96, 9.74, 2.29], "Zn100": [1.98, 9.57, 5.04], "Zn101": [7.74, 6.07, 6.13], "Zn102": [6.83, 1.35, 2.84], "Zn103": [2.18, 1.23, 9.48], "Zn104": [4.72, 1.74, 0.7], "Zn105": [6.16, 8.3, 2.34], "Cu106": [5.0, 1.17, 3.73]}}, "gap_in_hse06_ev": 2.78, "gap_in_r2scan_ev": 1.63, "levels": [{"charges": "+3/+2", "above_valence_edge_in_hse06_ev": 0.41, "below_conduction_edge_in_hse06_ev": 2.37, "above_valence_edge_in_r2scan_ev": 0.1}, {"charges": "+2/+1", "above_valence_edge_in_hse06_ev": 2.05, "below_conduction_edge_in_hse06_ev": 0.73, "above_valence_edge_in_r2scan_ev": 1.05}, {"charges": "+1/0", "above_valence_edge_in_hse06_ev": 3.22, "below_conduction_edge_in_hse06_ev": -0.44, "notes_on_hse06": ["Here it lies above the conduction edge, so charge 0 is at best metastable."]}, {"charges": "0/−1", "above_valence_edge_in_hse06_ev": 3.36, "below_conduction_edge_in_hse06_ev": -0.58, "notes_on_hse06": ["Here it lies above the conduction edge, so charge −1 is at best metastable."]}], "vertical_levels": [{"from_charge": "+3", "to_charge": "+2", "above_valence_edge_in_hse06_ev": 1.61, "below_conduction_edge_in_hse06_ev": 1.18}, {"from_charge": "+2", "to_charge": "+3", "above_valence_edge_in_hse06_ev": -0.71, "below_conduction_edge_in_hse06_ev": 3.49, "notes_on_hse06": ["Here it lies within the valence band."]}, {"from_charge": "+1", "to_charge": "+2", "above_valence_edge_in_hse06_ev": -0.03, "below_conduction_edge_in_hse06_ev": 2.81, "notes_on_hse06": ["Here it lies within the valence band."]}, {"from_charge": "0", "to_charge": "+1", "above_valence_edge_in_hse06_ev": 2.32, "below_conduction_edge_in_hse06_ev": 0.47}, {"from_charge": "−1", "to_charge": "0", "above_valence_edge_in_hse06_ev": 2.63, "below_conduction_edge_in_hse06_ev": 0.15}], "u_by_charge_in_hse06_ev": {"+2": 1.64, "+1": 1.17, "0": 0.14}, "states_in_hse06": [{"charge": "+3", "unpaired_electrons": 0, "carriers": "on or beside the defect", "lowest_of_the_charges_tried_at_fermi_levels": "below 0.41 eV", "formation_energy_in_r2scan_ev": -2.21, "correction_included_in_hse06_ev": 1.75, "bonds_of_the_added_Cu": "O at 1.79, O at 1.81, O at 1.86, O at 1.89 Å", "other_minima": [{"uncorrected_energy_over_this_in_hse06_ev": 0.3, "unpaired_electrons": 0}, {"uncorrected_energy_over_this_in_hse06_ev": 0.64, "unpaired_electrons": 2}], "unpaired_electrons_tried_in_either_method": [0, 2], "starts": {"HSE06": 3, "r²SCAN": 19}, "largest_force_ev_per_angstrom": 0.025, "relaxed_positions_of_atoms_that_moved_over_0.15_angstrom": {"Ga2": [9.97, 1.02, 4.72], "Ga4": [4.0, -0.63, 3.15], "Ga14": [5.12, 8.09, 5.47], "Ga15": [5.33, 1.27, 8.17], "In22": [7.49, 10.55, 5.52], "In23": [9.64, 1.38, 0.83], "In28": [4.13, 5.93, 7.2], "O34": [7.9, 0.52, 1.59], "O38": [9.12, 0.62, 6.8], "O39": [4.01, 0.1, 7.42], "O46": [3.81, 9.56, 4.9], "O50": [2.68, 4.86, 6.04], "O74": [10.83, 2.58, 5.47], "O76": [1.14, 10.44, 8.55], "O78": [8.87, 2.72, 10.28], "O83": [3.09, 2.02, 5.15], "O84": [5.68, 10.78, 3.99], "O90": [5.11, 10.75, -0.23], "Zn98": [4.16, 3.19, 6.23], "Zn100": [1.84, 9.52, 4.97], "Zn102": [6.88, 1.45, 2.98], "Zn103": [1.76, 1.43, 9.67], "Zn105": [6.47, 7.6, 2.34], "Cu106": [4.75, 0.23, 5.69]}}, {"charge": "+2", "unpaired_electrons": 1, "carriers": "on or beside the defect", "lowest_of_the_charges_tried_at_fermi_levels": "above 0.41 eV and below 2.05 eV", "formation_energy_in_r2scan_ev": -2.11, "correction_included_in_hse06_ev": 0.88, "bonds_of_the_added_Cu": "O at 1.88, O at 1.92, O at 2.04, O at 2.08, O at 2.35 Å", "atoms_with_most_spin": [{"atom": "Cu106", "spin": 0.7}], "other_minima": [{"uncorrected_energy_over_this_in_hse06_ev": 0.23, "unpaired_electrons": 1}], "unpaired_electrons_tried_in_either_method": [1], "starts": {"HSE06": 2, "r²SCAN": 15}, "largest_force_ev_per_angstrom": 0.017, "relaxed_positions_of_atoms_that_moved_over_0.15_angstrom": {"Ga4": [4.07, -0.64, 3.17], "Ga15": [5.31, 1.28, 8.14], "In22": [7.39, 10.55, 5.44], "In23": [9.67, 1.35, 0.8], "In28": [4.13, 5.95, 7.21], "O39": [3.94, 0.16, 7.58], "O46": [3.8, 9.51, 4.87], "O50": [2.67, 4.87, 6.04], "O78": [8.9, 2.7, 10.28], "O83": [3.08, 2.01, 5.17], "O84": [5.78, 10.71, 3.86], "O87": [6.09, 1.36, 6.39], "O90": [5.14, 10.71, -0.14], "Zn98": [4.15, 3.22, 6.23], "Zn100": [1.86, 9.49, 4.96], "Zn103": [1.79, 1.41, 9.67], "Zn105": [6.46, 7.6, 2.35], "Cu106": [4.65, 0.33, 5.68]}}, {"charge": "+1", "unpaired_electrons": 0, "carriers": "on or beside the defect", "lowest_of_the_charges_tried_at_fermi_levels": "above 2.05 eV", "formation_energy_in_r2scan_ev": -1.06, "correction_included_in_hse06_ev": 0.34, "bonds_of_the_added_Cu": "O at 1.84, O at 1.86, In at 2.64, Zn at 2.92 Å", "other_minima": [{"uncorrected_energy_over_this_in_hse06_ev": 0.11, "unpaired_electrons": 0}], "unpaired_electrons_tried_in_either_method": [0, 2], "starts": {"HSE06": 2, "r²SCAN": 14}, "largest_force_ev_per_angstrom": 0.011, "relaxed_positions_of_atoms_that_moved_over_0.15_angstrom": {"Ga15": [5.36, 1.29, 8.2], "Zn103": [2.04, 1.28, 9.55], "Cu106": [3.84, -0.04, 6.48]}}, {"charge": "0", "unpaired_electrons": 1, "carriers": "on or beside the defect", "bonds_of_the_added_Cu": "O at 1.86, O at 1.86, In at 2.58, Zn at 2.92 Å", "shortest_new_or_shortened_unbridged_contacts_between_the_films_cations": ["In17–Zn100 at 2.92 Å"], "atoms_with_most_spin": [{"atom": "Cu106", "spin": 0.23}, {"atom": "In17", "spin": 0.18, "from_the_added_atom_angstrom": 2.6, "bonds": "O at 2.12, O at 2.16, O at 2.25, O at 2.29, Cu at 2.58, Zn at 2.92 Å"}], "unpaired_electrons_tried_in_either_method": [1], "starts": {"HSE06": 3, "r²SCAN": 13}, "largest_force_ev_per_angstrom": 0.029, "relaxed_positions_of_atoms_that_moved_over_0.15_angstrom": {"Ga14": [5.09, 8.04, 5.47], "Ga15": [5.38, 1.42, 8.22], "In17": [2.51, 8.9, 7.91], "In23": [9.63, 1.7, 0.86], "In28": [4.21, 5.67, 7.11], "O39": [3.79, 0.47, 8.36], "O44": [3.78, 7.62, 6.72], "O64": [6.81, 0.8, 9.09], "O77": [4.74, 3.18, 7.96], "O80": [0.59, 0.2, 5.77], "Cu106": [3.84, -0.1, 6.58]}}, {"charge": "−1", "unpaired_electrons": 0, "carriers": "on or beside the defect", "correction_included_in_hse06_ev": -0.09, "bonds_of_the_added_Cu": "O at 1.86, O at 1.90, Zn at 2.60, In at 2.62, Zn at 2.88 Å", "shortest_new_or_shortened_unbridged_contacts_between_the_films_cations": ["In17–Zn100 at 2.66 Å"], "other_minima": [{"uncorrected_energy_over_this_in_hse06_ev": 0.12, "unpaired_electrons": 0, "carriers": "some spread over the cell"}], "unpaired_electrons_tried_in_either_method": [0], "starts": {"HSE06": 2, "r²SCAN": 12}, "largest_force_ev_per_angstrom": 0.043, "relaxed_positions_of_atoms_that_moved_over_0.15_angstrom": {"Ga14": [5.1, 8.03, 5.48], "Ga15": [5.4, 1.47, 8.22], "In17": [2.3, 8.71, 7.68], "In23": [9.62, 1.71, 0.88], "In25": [11.08, 9.58, 10.38], "In28": [4.26, 5.56, 7.09], "O39": [3.82, 0.58, 8.38], "O44": [3.9, 7.54, 6.78], "O46": [4.03, 9.55, 4.96], "O62": [0.52, 8.0, 4.74], "O64": [6.81, 0.85, 9.11], "O65": [1.11, 7.37, 8.77], "O70": [5.88, 6.01, 5.85], "O76": [0.9, 10.41, 8.67], "O77": [4.76, 3.26, 7.88], "O79": [7.18, 5.27, 2.92], "O80": [0.54, 0.23, 5.72], "Zn100": [1.85, 9.48, 5.18], "Cu106": [3.79, -0.14, 6.66]}}]}